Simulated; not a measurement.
{"formula": "MnNi5", "space_group": "Amm2", "property": "magnetocrystalline anisotropy and orbital moments", "method": {"name": "r²SCAN with spin–orbit coupling, in the projected form, by second variation, summed by tetrahedra", "program": "dft", "known_error": "On 20 ferromagnetic metals in our tests, given their measured structures and orders, it had the measured easy direction for 16 and the anisotropy constant within a factor of two for 10, but another order can reverse its sign. r²SCAN has no unique form for spins that can tilt. On 60 random magnets with small cells, in the DFT code but with smearing, older PAW data and coarser k-meshes, the spin–orbit part in its multicollinear form, which we trust less, differed from the projected form's by a median of 21%, and had the other sign for 6. In the projected form, second variation came within 10% of self-consistent runs for 56 of the 58 of those that had both."}, "notes": ["These values belong to the calculated collinear order, which may well not be the real one, and another order would have others.", "The anisotropy is for 0 K, and includes the dipolar energy. We haven't tested the orbital moments against measurements.", "An element's sites are numbered as they come in the structure.", "The remaining notes are on the crystal's structure and ground state.", "r²SCAN can give a metal moments that are too large, or that the real one lacks, and can choose the wrong order."], "caution": "Some of these results are doubtful; see the notes after them.", "structure": {"cell": {"a": 4.048, "b": 2.542, "c": 12.86}, "sites": [["Mn", "2a", 0, 0, 0], ["Ni", "2a", 0, 0, 0.3315], ["Ni", "2a", 0, 0, 0.6689], ["Ni", "2b", 0.5, 0, 0.1163], ["Ni", "2b", 0.5, 0, 0.444], ["Ni", "2b", 0.5, 0, 0.782]], "relaxed_in": "r²SCAN", "starting_structure": "a calculated one from the Alexandria database"}, "values": {"anisotropy_constant_MJ_per_m3": 0.061, "anisotropy_energy_meV_per_magnetic_atom": 0.0042, "easy_axis": "b", "hard_axis": "c", "direction_is_clear_of_the_k_point_error": false, "spin_magnetisation_T": 1.25, "orbital_moments_μB": {"spins along b": {"Mn": 0.019, "Ni1": 0.05, "Ni2": 0.044, "Ni3": 0.05, "Ni4": 0.03, "Ni5": 0.05}, "spins along a": {"Mn": 0.015, "Ni1": 0.052, "Ni2": 0.039, "Ni3": 0.053, "Ni4": 0.042, "Ni5": 0.056}}}, "ground_state": {"method": "r²SCAN", "program": "dft", "energy_above_hull_meV_per_atom": 87, "magnetic_order": "ferromagnetic"}, "notes_on_the_results": {"notes": ["Spin–orbit coupling is added to the collinear state by second variation. In r²SCAN the spin moments within atomic spheres are Mn 3.51, Ni1 0.74, Ni2 0.75, Ni3 0.84, Ni4 0.72, Ni5 0.84 μB. The magnetic atoms are taken to be those of Mn, Ni1, Ni2, Ni3, Ni4 and Ni5.", "The easiest direction comes out as b. Spins along a cost 0.0042 meV per magnetic atom more, and along c, the hardest, 0.0610. The barrier between the first two is K = 0.061 MJ/m³, to within about 0.058 from the k-points and how they are summed. K is too near its error, so which direction is easier isn't settled.", "In meV per magnetic atom, the energy along a less that along b is made of −0.0074 from spin–orbit coupling in second variation with smearing, +0.0014 from removing the smearing and +0.0103 from the dipolar fields between the atoms (without a sample's shape). Half the change in each element's spin–orbit energy is Mn +0.0271, Ni −0.0349. That splits what two elements cause together equally between them, and would add up to the first part if second order were exact.", "Orbital moments are means over a site's atoms, projected on orthogonalised (Löwdin) atomic orbitals, in second variation, and positive where parallel to the atom's spin.", "The anisotropy field 2|K|/M would be 0.124 T and the hardness 0.22, but no field, magnetic hardness or energy product is given as a value, since K's sign isn't settled.", "The elements' parts nearly cancel, so second variation may be far off a self-consistent result.", "The dipolar part is summed over the spin density of the run without spin–orbit coupling. It leaves out each atom's field on itself, taking an atom to be all the points that lie nearest to it. With touching spheres as the atoms, it would be +0.0105 meV per magnetic atom, in place of +0.0103.", "In its projected form, r²SCAN sees the spin density only along the direction that is being tested, so a tilt of the spins away from that direction has no exchange field.", "The finest k-mesh has 18,225 points. The directions' energies are summed on it by tetrahedra, which have no smearing but converge more slowly with the k-mesh. The density, the spin and orbital moments and the elements' shares have a Gaussian smearing of 0.1 eV. The PAW data and the cutoff, of 528 eV, are the defaults of the DFT code.", "The remaining notes are on the crystal's structure and ground state.", "Another structure of this formula, one from Alexandria in space group Cmmm, lies 81 meV per atom below the crystal."]}, "run_times": {"this_property": ["r²SCAN single point (6 atoms, 675 k-points, spin-polarised): 62 s on 4 vCPUs (Intel Xeon).", "NumPy and SciPy, dipolar sum over the spin density: 4 s on 4 vCPUs (Intel Xeon).", "r²SCAN single point with force-theorem magnetic anisotropy, continued from the converged state, 2 runs (6 atoms, 675 k-points, spin-polarised): 8.9 min (5,400-point k-mesh for the non-self-consistent bands) and 25 min (18,225-point k-mesh for the non-self-consistent bands) on 4 vCPUs (Intel Xeon).", "Together these used 2.3 vCPU-hours."]}}